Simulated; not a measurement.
{"material": "amorphous SiO₂/largely crystalline HfO₂ with an oxide layer of 75% Li and 25% Pb", "family": "dipole layers between amorphous silica and largely crystalline hafnia", "design": {"dopant": "Li", "codopant": "Pb", "share": 25}, "added_cations_1e14_per_cm2": {"Li": 5.44, "Pb": 1.81}, "method": "Learned potentials made this structure. NEP89 quenched the two films, and PET-MAD relaxed them, and then, with every mass set to 25 u, melted the middle of the stack at 5000 K, held it at 3200 K for 4.5 ps, cooled it to 1400 K in 9 ps and then to 100 K, and relaxed it. r²SCAN at 500 eV (PAW, Γ point, dipole correction) then relaxed it for up to 12 steps, towards 0.12 eV/Å. Atoms tagged 0 stayed where the potentials put them, and those tagged 2 moved as one body. The undoped stacks' and crystalline oxides' values were calculated beforehand in the DFT code, with the same PAW files. A threshold shift is the vacuum step of a blank, which is the same stack with a layer of HfO₂, less this stack's.", "check_against_measurements": "This method missed its check: for six elements, differences between mean shifts were 0.32 V off, where 0.25 was allowed and predicting no change gives 0.44. That supports a large change's direction, and not its size. The other quantities are unchecked. No measured shift was compared for Li. No measured shift was compared for Pb.", "limits": "There is no silicon channel, gate metal or fixed charge, and the layer was put at the interface by hand. The potentials have no explicit long-range electrostatics. PET-MAD's energies favour large dipoles more than r²SCAN's do, so it probably exaggerates differences between layers. The slab's free faces can set its gap. The melt's height is fixed by an assumed volume for each oxide, which the added thickness mostly repeats.", "note": "This is one small glass. Its step scatters from glass to glass by 0.6 to 1.2 V, depending on the layer, so only the mean of many is a prediction. A state's shares are as the DFT code divides it among the atoms, and another division would give other shares.", "zero_of_the_shifts": "The blank only adds HfO₂ to HfO₂, which should shift nothing, yet its vacuum step lies 0.26 ± 0.05 V from that of the stack with no layer, for an unknown cause. So the zero of these shifts is unsure by about that much, and those from the blank were mostly more negative than the measured ones.", "threshold_shift_of_all_cells_V": {"mean": -0.996, "standard_error": 0.079, "cells": 126, "mean_from_the_stack_with_no_layer": -0.726}, "r2SCAN": {"vacuum_step_hafnia_less_silica_eV": -0.654, "slab_gap_eV": 4.136, "highest_filled_state_shares": {"O": 0.77, "Si": 0.01, "Hf": 0.03, "Li": 0.01, "Pb": 0.18}, "lowest_empty_state_shares": {"O": 0.4, "Si": 0.0, "Hf": 0.6, "Li": 0.0, "Pb": 0.0}, "threshold_shift_V": -0.622, "largest_force_left_eV_per_angstrom": 0.091, "dopants": {"Li": {"effective_coordination_number": 2.94, "oxygen_bond_angstrom": 1.984, "share_of_its_oxygens_on_Si": 0.53, "share_of_its_oxygens_on_Hf": 0.73}, "Pb": {"effective_coordination_number": 4.46, "oxygen_bond_angstrom": 2.429, "share_of_its_oxygens_on_Si": 0.27, "share_of_its_oxygens_on_Hf": 0.73}}, "Si_O_Si_bridges": 44, "oxygens_on_one_Si": 8, "O_O_bonds": 0}, "structure_from_the_learned_potentials": {"cell_angstrom": [10.5, 10.5, 28.0], "elements": "O O O O O O Si O Si Si Si O O O O O Si Si Si O O O O O O Si Si Si O O O Si O O O O Si O O O O Si O O O O Si Si O O Si Si O O Si O O O O O Si Si Si Si O O O Si O O O Si O O Hf O O Hf Hf Hf O O O Hf O O O O Hf O O O Hf O O Hf O O O O Hf O Hf O O Hf O O O O O O Hf Hf Hf O Hf Hf O O O Hf Hf O Hf O O O Hf O Hf O O O O O O O O Hf Hf O O Hf O Li Li O Pb O Li Li Pb O Li Li O", "tags": "0100011001001011101011011001110111101000011011110111000011000001101010102222111211211221221221212221112212222111221111111222111212112121212222111111111111111", "positions_angstrom": [[2.609, 7.785, 8.255], [6.986, 5.039, 11.644], [5.663, 5.964, 8.472], [4.306, 8.141, 6.307], [8.296, 1.01, 6.144], [6.302, 7.664, 11.826], [9.189, 2.37, 11.056], [8.242, 5.737, 7.467], [5.286, 4.387, 8.406], [1.357, 4.033, 14.012], [10.488, 8.053, 6.421], [6.395, 3.799, 7.396], [3.256, 3.3, 11.485], [2.153, 3.563, 5.687], [5.428, 3.861, 9.89], [1.216, 9.802, 9.479], [2.391, 4.64, 11.364], [8.825, 5.439, 5.981], [1.29, 8.214, 9.088], [3.838, 4.085, 7.744], [4.472, 1.43, 9.85], [3.847, 8.544, 11.304], [0.274, 1.742, 5.977], [7.705, 2.669, 10.462], [5.269, 9.648, 13.244], [6.728, 1.001, 6.474], [0.624, 3.317, 6.221], [4.2, 0.347, 13.737], [7.736, 6.825, 9.782], [9.85, 0.908, 10.681], [6.477, 1.127, 8.102], [5.529, 0.348, 9.243], [2.881, 4.385, 14.444], [6.017, 10.051, 10.623], [5.653, 2.628, 12.012], [6.797, 8.0, 7.491], [0.866, 3.447, 9.317], [1.538, 8.068, 5.903], [9.853, 0.628, 8.171], [2.889, 5.972, 6.232], [6.051, 10.086, 6.05], [2.612, 7.544, 11.708], [1.404, 1.899, 9.412], [4.785, 4.361, 5.327], [2.86, 10.205, 14.376], [1.841, 4.618, 9.847], [4.258, 2.066, 11.333], [0.35, 0.652, 9.425], [9.567, 6.902, 5.683], [10.06, 3.502, 10.27], [5.379, 8.982, 11.716], [7.51, 6.62, 11.398], [9.976, 4.324, 5.651], [4.895, 9.647, 8.371], [7.15, 6.618, 8.284], [6.222, 2.207, 5.49], [4.762, 1.505, 14.666], [1.434, 7.551, 10.562], [7.487, 4.775, 5.218], [0.604, 3.731, 7.775], [3.409, 4.463, 6.21], [5.507, 8.925, 7.053], [6.265, 3.812, 5.776], [6.538, 3.614, 11.041], [2.04, 7.884, 13.168], [0.049, 7.833, 8.073], [1.423, 2.076, 17.503], [2.859, 7.511, 6.671], [8.793, 6.85, 12.286], [9.984, 9.557, 6.072], [1.162, 4.497, 12.411], [9.77, 0.587, 6.564], [8.985, 3.466, 20.768], [1.992, 8.717, 20.775], [7.236, 10.131, 21.254], [3.736, 1.071, 22.782], [0.233, 7.374, 18.243], [1.27, 8.951, 15.005], [2.06, 8.461, 18.636], [5.487, 2.218, 22.356], [0.274, 5.038, 14.657], [3.746, 4.839, 19.12], [3.741, 8.762, 22.733], [9.768, 1.114, 14.078], [3.724, 2.318, 18.824], [1.989, 5.995, 20.966], [7.238, 6.322, 22.778], [4.645, 6.641, 15.26], [7.237, 4.881, 21.252], [1.988, 3.467, 20.771], [0.043, 9.938, 13.336], [5.491, 3.464, 20.769], [3.737, 10.13, 21.257], [3.866, 7.446, 18.186], [8.987, 8.715, 20.772], [3.651, 5.994, 16.796], [0.239, 6.321, 22.78], [5.486, 0.744, 20.968], [7.238, 1.072, 22.778], [8.143, 0.893, 15.2], [0.25, 6.154, 16.356], [7.177, 4.41, 19.096], [8.987, 2.218, 22.353], [3.739, 3.513, 22.727], [2.1, 7.218, 15.942], [1.99, 7.466, 22.358], [1.988, 0.745, 20.967], [0.237, 1.073, 22.78], [3.74, 6.32, 22.778], [5.904, 9.534, 16.835], [10.173, 7.755, 15.21], [0.252, 4.355, 19.208], [0.238, 10.132, 21.256], [3.738, 4.881, 21.252], [8.962, 8.356, 18.715], [9.236, 5.033, 17.055], [5.355, 3.496, 18.595], [2.103, 3.612, 18.636], [6.189, 1.922, 17.629], [0.914, 2.482, 14.178], [0.402, 0.37, 15.61], [5.488, 7.467, 22.354], [1.988, 2.218, 22.356], [0.237, 8.763, 22.731], [5.661, 8.584, 18.632], [3.748, 9.782, 19.118], [1.774, 9.587, 17.071], [8.988, 0.742, 20.965], [8.97, 3.764, 18.492], [5.486, 8.715, 20.769], [7.419, 0.476, 17.019], [7.216, 9.95, 19.116], [5.488, 5.993, 20.963], [0.318, 9.847, 19.198], [7.235, 8.764, 22.728], [3.624, 0.898, 12.269], [7.238, 3.515, 22.73], [4.813, 4.283, 16.811], [0.235, 3.514, 22.727], [0.238, 4.882, 21.253], [8.988, 7.467, 22.357], [8.989, 5.994, 20.966], [7.248, 7.392, 18.502], [0.146, 0.544, 17.57], [9.029, 9.666, 17.242], [9.499, 8.206, 13.366], [9.947, 5.537, 12.916], [9.122, 2.42, 12.643], [3.92, 0.735, 17.264], [1.864, 4.976, 17.135], [1.799, 10.373, 12.551], [1.848, 1.631, 15.498], [5.147, 3.83, 14.594], [9.03, 1.829, 17.844], [5.468, 8.29, 15.177], [3.064, 6.498, 14.185], [3.207, 6.002, 11.701]]}, "structure_after_r2SCAN": {"cell_angstrom": [10.5, 10.5, 28.0], "elements": "O O O O O O Si O Si Si Si O O O O O Si Si Si O O O O O O Si Si Si O O O Si O O O O Si O O O O Si O O O O Si Si O O Si Si O O Si O O O O O Si Si Si Si O O O Si O O O Si O O Hf O O Hf Hf Hf O O O Hf O O O O Hf O O O Hf O O Hf O O O O Hf O Hf O O Hf O O O O O O Hf Hf Hf O Hf Hf O O O Hf Hf O Hf O O O Hf O Hf O O O O O O O O Hf Hf O O Hf O Li Li O Pb O Li Li Pb O Li Li O", "tags": "0100011001001011101011011001110111101000011011110111000011000001101010102222111211211221221221212221112212222111221111111222111212112121212222111111111111111", "positions_angstrom": [[2.609, 7.785, 8.255], [7.021, 5.0, 11.622], [5.663, 5.964, 8.472], [4.306, 8.141, 6.307], [8.296, 1.01, 6.144], [6.411, 7.626, 11.83], [9.235, 2.337, 11.094], [8.242, 5.737, 7.467], [5.286, 4.387, 8.406], [1.535, 3.927, 13.974], [10.488, 8.053, 6.421], [6.395, 3.799, 7.396], [3.27, 3.221, 11.425], [2.153, 3.563, 5.687], [5.474, 3.823, 9.868], [1.212, 9.78, 9.474], [2.452, 4.587, 11.321], [8.825, 5.439, 5.981], [1.295, 8.197, 9.095], [3.838, 4.085, 7.744], [4.504, 1.38, 9.855], [3.959, 8.485, 11.254], [0.274, 1.742, 5.977], [7.744, 2.615, 10.504], [5.403, 9.618, 13.19], [6.728, 1.001, 6.474], [0.624, 3.317, 6.221], [4.327, 0.286, 13.716], [7.768, 6.799, 9.77], [9.868, 0.875, 10.686], [6.477, 1.127, 8.102], [5.566, 0.321, 9.243], [3.063, 4.316, 14.358], [6.107, 10.009, 10.585], [5.677, 2.599, 12.003], [6.797, 8.0, 7.491], [0.879, 3.42, 9.311], [1.538, 8.068, 5.903], [9.853, 0.628, 8.171], [2.889, 5.972, 6.232], [6.051, 10.086, 6.05], [2.73, 7.471, 11.655], [1.415, 1.872, 9.381], [4.785, 4.361, 5.327], [3.03, 10.086, 14.367], [1.865, 4.588, 9.82], [4.293, 2.011, 11.336], [0.355, 0.633, 9.424], [9.567, 6.902, 5.683], [10.086, 3.467, 10.279], [5.486, 8.935, 11.68], [7.591, 6.562, 11.388], [9.976, 4.324, 5.651], [4.895, 9.647, 8.371], [7.15, 6.618, 8.284], [6.222, 2.207, 5.49], [4.879, 1.456, 14.632], [1.502, 7.53, 10.562], [7.487, 4.775, 5.218], [0.604, 3.731, 7.775], [3.409, 4.463, 6.21], [5.507, 8.925, 7.053], [6.265, 3.812, 5.776], [6.569, 3.576, 11.031], [2.209, 7.791, 13.137], [0.049, 7.833, 8.073], [1.684, 1.925, 17.46], [2.859, 7.511, 6.671], [8.897, 6.736, 12.262], [9.984, 9.557, 6.072], [1.258, 4.461, 12.401], [9.77, 0.587, 6.564], [9.251, 3.292, 20.732], [2.258, 8.543, 20.739], [7.502, 9.956, 21.218], [4.002, 0.897, 22.747], [0.484, 7.235, 18.214], [1.458, 8.81, 15.002], [2.312, 8.33, 18.602], [5.753, 2.044, 22.32], [0.437, 4.874, 14.679], [4.0, 4.69, 19.076], [4.007, 8.588, 22.698], [9.98, 0.993, 14.037], [3.987, 2.172, 18.789], [2.255, 5.821, 20.93], [7.504, 6.147, 22.742], [4.872, 6.484, 15.208], [7.503, 4.706, 21.216], [2.254, 3.293, 20.735], [0.212, 9.816, 13.284], [5.757, 3.29, 20.734], [4.003, 9.956, 21.221], [4.123, 7.314, 18.13], [9.253, 8.541, 20.736], [3.877, 5.858, 16.755], [0.505, 6.147, 22.744], [5.752, 0.569, 20.932], [7.504, 0.898, 22.742], [8.364, 0.746, 15.158], [0.479, 6.005, 16.358], [7.437, 4.246, 19.068], [9.253, 2.044, 22.318], [4.005, 3.339, 22.692], [2.331, 7.089, 15.901], [2.256, 7.292, 22.322], [2.254, 0.571, 20.931], [0.503, 0.899, 22.745], [4.005, 6.145, 22.743], [6.162, 9.388, 16.796], [10.378, 7.606, 15.195], [0.515, 4.195, 19.174], [0.504, 9.958, 21.22], [4.004, 4.706, 21.216], [9.205, 8.216, 18.68], [9.462, 4.9, 17.056], [5.616, 3.349, 18.551], [2.361, 3.459, 18.601], [6.425, 1.766, 17.589], [1.139, 2.36, 14.105], [0.61, 0.256, 15.562], [5.754, 7.293, 22.318], [2.254, 2.044, 22.32], [0.503, 8.589, 22.696], [5.918, 8.438, 18.592], [4.0, 9.634, 19.078], [1.995, 9.448, 17.03], [9.254, 0.568, 20.93], [9.228, 3.606, 18.473], [5.752, 8.541, 20.733], [7.679, 0.336, 16.987], [7.482, 9.791, 19.081], [5.754, 5.818, 20.928], [0.586, 9.708, 19.161], [7.501, 8.59, 22.692], [3.696, 0.828, 12.268], [7.504, 3.34, 22.694], [5.043, 4.145, 16.768], [0.501, 3.34, 22.691], [0.503, 4.708, 21.217], [9.254, 7.293, 22.321], [9.255, 5.82, 20.93], [7.501, 7.251, 18.45], [0.394, 0.404, 17.527], [9.288, 9.526, 17.209], [9.685, 8.087, 13.332], [10.001, 5.384, 12.978], [9.242, 2.385, 12.68], [4.164, 0.597, 17.217], [2.104, 4.832, 17.099], [1.974, 10.156, 12.543], [2.074, 1.487, 15.434], [5.368, 3.785, 14.55], [9.278, 1.684, 17.803], [5.708, 8.152, 15.177], [3.268, 6.398, 14.145], [3.314, 5.932, 11.599]]}, "run_times": ["melt and quench of 2 cells with the learned potential PET-MAD, 64 runs (157 atoms): 3,296 to 5,521 s each on 4 vCPUs (AMD EPYC, Intel Xeon).", "r²SCAN relaxation, 126 runs (157 atoms): 100 to 691 s each on 16 vCPUs (AMD EPYC, Intel Xeon).", "HSE06 single point, 4 runs (157 atoms): 333 to 671 s each on 16 vCPUs (AMD EPYC, Intel Xeon)."]}